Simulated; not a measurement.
{"formula": "NaPbRhF6", "space_group": "P4_2nm", "property": "orbital make-up of the electronic states", "method": {"name": "r²SCAN, with Löwdin's projections of the states", "program": "our DFT code", "known_error": "In our tests on 61 crystals, our DFT code and VASP agreed within 0.05 eV on a centre and 1 point on a share nine times in ten, but another choice of orbitals often changes a share by 10 to 60% of itself, and typically moves a centre by 0.1 eV, or by 0.3 for an early metal's d and 0.7 for a metal's p."}, "notes": ["Our DFT code projects the states on free atoms' orbitals, made orthogonal by Löwdin's method, and our own script averages over energy, so counts and shares are approximate.", "A shell's centre is the mean energy of the middle 80% of its filled states, over all its element's atoms, and its marks are the means around their 10% and 90% points. Its count includes its share of the bonds, so a formally empty shell has one too.", "What a shell has below the lowest energy that is counted, as in the 2s bands of N, O and F, is left out, so its count can be short.", "Energies are from the valence-band top, and states are counted down to −12 eV, or −17 for Pb 6s. A shell may have gaps between its marks, so its centre is a mean and needn't be a level. Weight in a distant band can pull a mark far out, and the centre too.", "The shares of the highest filled and the lowest empty state are means over any states that are degenerate with them. Those within 0.3 eV can differ, since a flatter band nearby can outweigh that state.", "The rest of the states lies in shells that aren't named, such as most elements' outer s, or in no orbital, as between the atoms. Most metals' empty p shells aren't projected on, so their neighbours' counts and shares take in part of that weight.", "These states are calculated without spin–orbit coupling, which would split Pb 6p.", "The remaining notes are on the crystal's structure and ground state.", "In our tests on compounds of Rh, Ir, Pd, Pt or Au with oxygen or a halogen, the gap in r²SCAN was typically 30 to 50% narrower than HSE06's, which may itself be too wide.", "With spin–orbit coupling a gap in r²SCAN is usually too narrow, so it needn't be nearer the real one than the gap without."], "values": {"filled_shells": {"Pb 6s": {"electrons_per_atom": 1.9, "centre_eV": -5.62, "lower_mark_eV": -8.0, "upper_mark_eV": -1.8}, "Pb 6p": {"electrons_per_atom": 0.6, "centre_eV": -4.95, "lower_mark_eV": -6.2, "upper_mark_eV": -2.3}, "Rh 4d": {"electrons_per_atom": 7.1, "centre_eV": -1.84, "lower_mark_eV": -6.0, "upper_mark_eV": -0.1}, "F 2p": {"electrons_per_atom": 5.6, "centre_eV": -4.3, "lower_mark_eV": -5.9, "upper_mark_eV": -2.6}}, "shares_within_0.3_eV_of_the_valence_band_top_percent": {"Rh 4d": 72, "F 2p": 25, "Pb 6s": 1, "Pb 6p": 1, "the rest": 1}, "shares_within_0.3_eV_of_the_conduction_band_bottom_percent": {"Rh 4d": 64, "F 2p": 24, "Pb 6p": 6, "the rest": 6}, "shares_of_the_highest_filled_state_percent": {"Rh 4d": 61, "F 2p": 31, "Pb 6s": 6, "the rest": 2}, "shares_of_the_lowest_empty_state_percent": {"Rh 4d": 63, "F 2p": 21, "Pb 6p": 9, "the rest": 8}}, "structure": {"cell": {"a": 5.181, "c": 10.435}, "sites": [["Na", "2a", 0, 0, 0], ["Pb", "2a", 0, 0, 0.3291], ["Rh", "2a", 0, 0, 0.6654], ["F", "4c", 0.1742, 0.1742, 0.8115], ["F", "4c", 0.1875, 0.1875, 0.527], ["F", "4c", 0.2284, 0.2284, 0.1607]], "relaxed_in": "r²SCAN", "starting_structure": "a calculated one from the Alexandria database"}, "ground_state": {"method": "r²SCAN", "program": "our DFT code", "energy_above_hull_meV_per_atom": 42, "magnetic_order": "none"}, "run_times": {"this_property": ["Our DFT code, r²SCAN single point with density of states (18 atoms, 75 k-points, 726-point k-mesh for the density of states): 36 s on 16 vCPUs (Intel Xeon)."]}}